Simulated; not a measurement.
{"formula": "Y5Zn4Al", "space_group": "P4/mmm", "property": "plasma frequency and Fermi velocity", "method": {"name": "r²SCAN", "program": "The DFT code and BoltzTraP2 26.3.1", "known_error": "In our tests on 28 metals, its plasma frequencies missed the measured ones by 13% in the median and were mostly too high, most of all in the magnets Fe and FeSn, at 1.7 and 2.6 times the measured."}, "notes": ["BoltzTraP2 interpolated the bands from 255 irreducible k-points. The sums over the Fermi surface are at 300 K, without spin–orbit coupling. The plasma frequency is Drude's, unscreened. All electrons are taken to have one mean free path λ, which isn't calculated. Correlations that make electrons heavier are left out."], "structure": {"cell": {"a": 3.565, "c": 17.959}, "sites": [["Y", "1a", 0, 0, 0], ["Y", "2g", 0, 0, 0.1985], ["Y", "2g", 0, 0, 0.3963], ["Zn", "2h", 0.5, 0.5, 0.0998], ["Zn", "2h", 0.5, 0.5, 0.2973], ["Al", "1d", 0.5, 0.5, 0.5]], "relaxed_in": "r²SCAN", "starting_structure": "a calculated one from the Alexandria database"}, "values": {"plasma_frequency_eV": 3.46, "rms_fermi_velocity_1e5_m_per_s": 3.65, "resistivity_times_mean_free_path_1e-16_ohm_m2": 17.3, "lowest_plasma_frequency_eV": 3.02, "highest_plasma_frequency_eV": 3.66, "resistivity_times_mean_free_path_along_best_axis_1e-16_ohm_m2": 14.9, "resistivity_times_mean_free_path_along_worst_axis_1e-16_ohm_m2": 25.6}, "ground_state": {"method": "r²SCAN", "program": "dft", "energy_above_hull_meV_per_atom": 2, "magnetic_order": "none"}, "notes_on_the_results": {"notes": ["The plasma frequency is 3.66 eV in the ab plane and 3.02 along c, with a root mean square of 3.46. On their own k-mesh, these sums have 0.79 states per eV and atom at the Fermi level.", "The resistivity times λ is 14.9 × 10⁻¹⁶ Ω m² in the ab plane and 25.6 along c, with a harmonic mean of 17.3."]}, "run_times": {"this_property": ["r²SCAN single point with band energies (10 atoms, 256 k-points, bands at 45 k-points): 14 s on 4 vCPUs (AMD EPYC).", "r²SCAN single point with band energies, 4 runs (10 atoms, 256 k-points): from 8 s (bands at 108 k-points) to 17 s (bands at 320 k-points) on 16 vCPUs (AMD EPYC), summing to 50 s.", "BoltzTraP2, band interpolation and Boltzmann transport, 3 runs (10 atoms): from 4 s (10 bands, 45 irreducible k-points) to 6 s (11 bands, 255 irreducible k-points) on 4 vCPUs (AMD EPYC), summing to 15 s.", "Together these used 15 vCPU-minutes."]}}